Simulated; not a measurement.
{"formula": "AgGe2As3", "space_group": "Cc", "property": "orbital make-up of the electronic states", "method": {"name": "r²SCAN, with Löwdin's projections of the states", "program": "our DFT code", "known_error": "In our tests on 61 crystals, our DFT code and VASP agreed within 0.05 eV on a centre and 1 point on a share nine times in ten, but another choice of orbitals often changes a share by 10 to 60% of itself, and typically moves a centre by 0.1 eV, or by 0.3 for an early metal's d and 0.7 for a metal's p."}, "notes": ["Our DFT code projects the states on free atoms' orbitals, made orthogonal by Löwdin's method, and our own script averages over energy, so counts and shares are approximate.", "A shell's centre is the mean energy of the middle 80% of its filled states, over all its element's atoms, and its marks are the means around their 10% and 90% points. Its count includes its share of the bonds, so a formally empty shell has one too.", "Energies are from the Fermi level, and states are counted down to −12 eV, or −17 for Ge 4s, Ge 4p, As 4s and As 4p. A shell may have gaps between its marks, so its centre is a mean and needn't be a level. Weight in a distant band can pull a mark far out, and the centre too.", "Densities of states are of both spins, and are converged to about 5%, except beside narrow peaks and in dips. Those at the Fermi level are averaged over about 0.1 eV, so beside a steep edge they take in its tail.", "The rest of the states lies in shells that aren't named, such as most elements' outer s, or in no orbital, as between the atoms. Most metals' empty p shells aren't projected on, so their neighbours' counts and shares take in part of that weight."], "structure": {"cell": {"a": 7.02, "b": 12.305, "c": 6.979, "beta": 107.91}, "sites": [["Ag", "4a", 0, 0.0816, 0], ["Ge", "4a", 0.0047, 0.2552, 0.5014], ["Ge", "4a", 0.4807, 0.0839, 0.4984], ["As", "4a", 0.1179, 0.422, 0.3728], ["As", "4a", 0.1223, 0.0931, 0.3806], ["As", "4a", 0.1274, 0.2554, 0.8802]], "relaxed_in": "r²SCAN", "starting_structure": "a calculated one from the Alexandria database"}, "values": {"filled_shells": {"Ag 4d": {"electrons_per_atom": 9.8, "centre_eV": -4.64, "lower_mark_eV": -5.3, "upper_mark_eV": -2.8}, "Ge 4s": {"electrons_per_atom": 1.4, "centre_eV": -9.7, "lower_mark_eV": -13.4, "upper_mark_eV": -5.4}, "Ge 4p": {"electrons_per_atom": 2.4, "centre_eV": null, "lower_mark_eV": null, "upper_mark_eV": -1.9}, "As 4s": {"electrons_per_atom": 1.6, "centre_eV": -11.41, "lower_mark_eV": -13.3, "upper_mark_eV": -5.0}, "As 4p": {"electrons_per_atom": 3.6, "centre_eV": -3.56, "lower_mark_eV": -7.5, "upper_mark_eV": -0.9}}, "states_at_the_fermi_level_per_eV_per_atom": 0.052, "mean_states_per_eV_per_atom_in_ranges_from_the_fermi_level": {"−1.5 to 0 eV": 0.33, "−0.3 to 0 eV": 0.11, "0 to 0.3 eV": 0.042, "0 to 1.5 eV": 0.3}, "shares_at_the_fermi_level_percent": {"As 4p": 66, "Ge 4p": 10, "Ag 4d": 9, "Ge 4s": 6, "As 4s": 5, "the rest": 5}, "states_at_the_fermi_level_per_eV_per_atom_of_its_element": {"Ag 4d": 0.029, "Ge 4s": 0.01, "Ge 4p": 0.015, "As 4s": 0.005, "As 4p": 0.069}}, "ground_state": {"method": "r²SCAN", "program": "our DFT code", "energy_above_hull_meV_per_atom": 73, "magnetic_order": "none"}, "notes_on_the_results": {"notes": ["Part of Ge 4p lies far down, among the s bands, which pull its lower mark down to −12.0 eV, and can pull its centre too, which comes out at −4.99 eV, so neither is given as a value.", "Within 1.5 eV of the Fermi level the density of states, per eV and atom and averaged over about 0.1 eV, is highest (0.64) at the upper end of that range. Within 1.5 eV of the Fermi level it is lowest (0.034) at +0.10 eV."]}, "run_times": {"this_property": ["Our DFT code, r²SCAN single point with density of states (12 atoms, 6×6×6 k-mesh, 1,210-point k-mesh for the density of states): 2.0 min on 16 vCPUs (AMD EPYC)."]}}